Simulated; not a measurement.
{"formula": "AgAu6Sn", "space_group": "Amm2", "property": "Bader charges", "method": {"name": "r²SCAN, with Bader's analysis of the density", "program": "our DFT code", "known_error": "In our tests on over 100 crystals, our DFT code's and VASP's mean charges of an element differed by 0.01 e in the median, and by about 0.3 e at most, in perchlorates, where our DFT code's match a calculation with all the electrons."}, "notes": ["Sites are numbered by element in the order of the structure's list, and are given only where an element's atoms differ by 0.05 e or more.", "A Bader charge is not an oxidation state: in a salt it's usually smaller, and in an alloy it also counts how the atoms share the space.", "Our own script averages the atoms' charges, and gives any maximum of the density on a bond between two like atoms of a non-metal or metalloid to those atoms.", "Electrons between the atoms, as in an electride, count as an atom's unless the density has a maximum there.", "The values leave out spin–orbit coupling."], "caution": "The crystal's structure or ground state is in some doubt; see the notes after the results.", "structure": {"cell": {"a": 4.273, "b": 8.045, "c": 8.458}, "sites": [["Ag", "2a", 0, 0, 0], ["Au", "2a", 0, 0, 0.4843], ["Au", "2b", 0.5, 0, 0.2388], ["Au", "4d", 0, 0.2509, 0.2406], ["Au", "4e", 0.5, 0.2446, 0.9858], ["Sn", "2b", 0.5, 0, 0.7328]], "relaxed_in": "r²SCAN", "starting_structure": "a calculated one from the Alexandria database"}, "values": {"mean_charges_e": {"Ag": 0.25, "Au": -0.18, "Sn": 0.81}, "charges_of_unlike_sites_e": {"Au1": -0.13, "Au2": -0.08, "Au3": -0.21, "Au4": -0.21}, "mean_basin_volumes_Å3": {"Ag": 15.7, "Au": 18.8, "Sn": 17.1}}, "ground_state": {"method": "r²SCAN", "program": "our DFT code", "energy_above_hull_meV_per_atom": 53, "magnetic_order": "none"}, "notes_on_the_results": {"notes": ["The remaining notes are on the crystal's structure and ground state.", "Another structure of this formula, one from Alexandria in space group P-6m2, lies 22 meV per atom below the crystal."]}, "run_times": {"this_property": ["Our DFT code, r²SCAN single point with Bader charges (8 atoms, 588 k-points): 70 s on 4 vCPUs (Intel Xeon)."]}}